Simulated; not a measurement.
{"formula": "Sr2Bi2Ti2OF2", "space_group": "I4/mmm", "property": "surface energy and work function", "of": {"face": "(1 0 3)", "terminations": ["Bi, with F at 0.16 Å, Sr at 0.85 Å, Ti at 1.05 Å, Sr at 1.25 Å, F at 1.93 Å, Bi at 2.09 Å and TiO at 2.79 Å beneath it as cut", "TiO, with Bi at 0.70 Å beneath it as cut"]}, "method": {"name": "r²SCAN on a slab", "program": "dft", "known_error": "In our r²SCAN tests on four faces of Fe and Ni, work functions were 0.25 to 1.0 eV too low, and Fe's mean surface energy matched measurement; other magnets' are untested."}, "notes": ["Those differ slightly, which adds to the error of any difference between the runs, and can by itself fail a check.", "The slab was started in the crystal's magnetic order, and no other was tried at the face.", "The surface stress is rough: in our test on one face of a metal, it went from 0.8 to 1.9 N/m with the mesh and the thickness.", "The moments are sizes, for each element's outermost atoms, however deep those lie. Each is within a sphere whose radius is about 0.4 of its atom's shortest bond, so a change in that bond at the face changes the value by that alone.", "The slab's two sides differ, so its energy and stress are their means, and any pair of numbers is in the order of the terminations.", "The slab is bare and stoichiometric. A learned potential (PET-OMat) chose its cut and starting positions, from which r²SCAN relaxed it, with its middle held. A reconstruction may have been missed, and no other thickness was tried.", "The values leave out spin–orbit coupling.", "The remaining notes are on the crystal's structure and ground state.", "Without a U, r²SCAN can turn an insulating oxide or halide with moments into a metal.", "r²SCAN can give a metal moments that are too large, or that the real one lacks, and can choose the wrong order."], "caution": "The crystal's structure or ground state is in some doubt; see the notes after the results.", "structure": {"cell": {"a": 4.135, "c": 21.483}, "sites": [["Sr", "4e", 0, 0, 0.1856], ["Bi", "4e", 0, 0, 0.4022], ["Ti", "4c", 0, 0.5, 0], ["O", "2a", 0, 0, 0], ["F", "4d", 0, 0.5, 0.25]], "relaxed_in": "r²SCAN", "starting_structure": "a calculated one from the Materials Project", "slab": {"atoms": 36, "thickness_A": 14.2, "surface_cell": {"a": 4.17, "b": 12.55, "gamma": 80.4}}}, "values": {"mean_surface_energy_J_per_m2": 0.72, "work_function_eV": [3.52, 2.7], "mean_tensile_surface_stress_averaged_over_directions_N_per_m": 1.1, "outer_atoms_move_out_from_slab_middle_A": [{"Bi": 0.1}, {"Ti": -0.12, "O": -0.06}], "moment_within_spheres_of_topmost_atoms_μB": [{"Ti": 0.34}, {"Ti": 0.7}], "their_moment_within_spheres_in_the_crystal_μB": [{"Ti": 0.56}, {"Ti": 0.43}]}, "ground_state": {"method": "r²SCAN", "program": "dft", "energy_above_hull_meV_per_atom": 0, "magnetic_order": "antiferromagnetic"}, "notes_on_the_results": {"notes": ["The cut breaks 7.8 Sr–Bi (3.48 Å), 3.9 Bi–Ti (2.98 Å), 3.9 Sr–F (2.48 Å), 3.9 Ti–Ti (2.97 Å) and 1.9 Ti–O (2.07 Å) bonds per nm², for the two new faces together.", "Another cut of this face gives 0.72 J/m², as the mean of its two sides.", "The remaining notes are on the crystal's structure and ground state.", "In its magnetic order, a distortion strains the crystal by up to 0.8% and shifts atoms by up to 0.06 Å, which is averaged out in the structure that is given.", "Spin–orbit coupling takes the ground state's density of states at the Fermi level from 0.06 to 0.01 per eV per atom."]}, "run_times": {"this_property": ["The learned potential PET-OMat, first guess at the structure, which DFT may not use (18 atoms): 10 s on 4 vCPUs (AMD EPYC).", "The learned potential PET-OMat, screening and relaxations of candidate slabs, 4 runs: from 43 s (at most 96 atoms, 1 face) to 3.0 min (at most 96 atoms, 9 faces) on 16 vCPUs, summing to 6.1 min.", "r²SCAN relaxation in a fixed cell, 5 runs (spin-polarised, cell with vacuum): from 51 s (18 atoms, 45 k-points, 5 steps) to 5.5 min (36 atoms, 36 k-points, 6 steps) on 16 vCPUs (AMD EPYC), summing to 15 min.", "r²SCAN single point, 3 runs (36 atoms, spin-polarised): from 17 min (49 k-points, cell with vacuum) to 73 min (390 k-points) on 16 vCPUs (AMD EPYC), summing to 1.9 h.", "r²SCAN single point (72 atoms, 39 k-points, spin-polarised, cell with vacuum): 22 min on 32 vCPUs (AMD EPYC).", "r²SCAN single point, 6 runs (spin-polarised): from 97 s (18 atoms, 91 k-points, cell with vacuum) to 4.9 min (36 atoms, 65 k-points, cell with vacuum) on 16 vCPUs (AMD EPYC), summing to 23 min.", "r²SCAN single point (36 atoms, 7×7×7 k-mesh, spin-polarised): 3.2 min on 32 vCPUs (AMD EPYC).", "r²SCAN relaxation in a fixed cell, 2 runs (spin-polarised, cell with vacuum): 23 min (36 atoms, 25 k-points, 4 steps) and 2.6 h (72 atoms, 18 k-points, 8 steps) on 16 vCPUs (AMD EPYC).", "Together these used 102 vCPU-hours.", "These runs were for 6 cuts of its faces together."]}}